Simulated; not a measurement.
{"formula": "SrNiAl4", "space_group": "Cmcm", "property": "electric field gradients and quadrupole couplings", "method": {"name": "r²SCAN", "program": "our DFT code", "known_error": "In our tests on 74 crystals, 83 quadrupole couplings of various elements lay typically 10% from the measured ones, and within 25% four times in five, though small ones can be far off."}, "notes": ["The gradients are for atoms at rest. Vzz is the tensor's principal value of largest size. A coupling is the size of eQVzz/h, for the isotope's tabulated quadrupole moment Q (Stone, IAEA, INDC(NDS)-0833, 2021). A site's number counts its element's sites in the structure's order.", "The gradient at Ni is less sure than the known error says. In our repeats of gradients over 0.3 × 10²¹ V/m² that passed our other checks, our DFT code's and VASP's sizes differed by over a quarter at 17 of 48 sites of Ni and 12 of 44 of Ir, against 4% of all others."], "caution": "Some of these results are doubtful; see the notes after them.", "values": {"sites": {"Sr": {"Vzz_1e21_V_per_m2": 4.51, "asymmetry": 0.47, "isotope": "87Sr", "quadrupole_coupling_size_MHz": 33.3, "highest_NQR_line_MHz": 5.45}, "Ni": {"Vzz_1e21_V_per_m2": -1.29, "asymmetry": 0.71, "isotope": "61Ni", "quadrupole_coupling_size_MHz": 5.05, "highest_NQR_line_MHz": 2.73}, "Al1": {"Vzz_1e21_V_per_m2": 1.19, "asymmetry": 0.98, "isotope": "27Al", "quadrupole_coupling_size_MHz": 4.23, "highest_NQR_line_MHz": 1.12}, "Al2": {"Vzz_1e21_V_per_m2": -3.17, "asymmetry": 0.1, "Vzz_axis": "along b (towards a neighbouring Ni)", "isotope": "27Al", "quadrupole_coupling_size_MHz": 11.2, "highest_NQR_line_MHz": 3.36}, "Al3": {"Vzz_1e21_V_per_m2": 2.52, "asymmetry": 0.6, "Vzz_axis": "along b", "isotope": "27Al", "quadrupole_coupling_size_MHz": 8.92, "highest_NQR_line_MHz": 2.52}}}, "structure": {"cell": {"a": 4.135, "b": 16.077, "c": 6.721}, "sites": [["Sr", "4c", 0, 0.3823, 0.25], ["Ni", "4c", 0, 0.7249, 0.25], ["Al", "4a", 0, 0, 0], ["Al", "4c", 0, 0.5811, 0.25], ["Al", "8f", 0, 0.1937, 0.0566]], "relaxed_in": "r²SCAN", "starting_structure": "a guess, made by putting other elements into another crystal's structure, and relaxing or resizing it with learned potentials"}, "ground_state": {"method": "r²SCAN", "program": "our DFT code", "energy_above_hull_meV_per_atom": 76, "magnetic_order": "none"}, "notes_on_the_results": {"notes": ["By Löwdin's projections, Al1's p orbital along the axis of Vzz holds 0.62 electrons, and the two across it 0.71 each on average; Al2's p orbital along the axis of Vzz holds 0.78 electrons, and the two across it 0.62 each on average; Al3's p orbital along the axis of Vzz holds 0.67 electrons, and the two across it 0.78 each on average. These counts move charge from anions to cations, so they compare only between sites with like neighbours, and to about 0.03 electron. In our tests an imbalance of under 0.2 electron followed the gradient poorly.", "At Sr and Ni, a coarser mesh of k-points may change the gradient by up to a quarter, or by 0.04 × 10²¹ V/m² where it is small.", "Where the asymmetry is near 1, Vzz's sign and axis say little.", "The remaining notes are on the crystal's structure and ground state.", "Another structure of this formula, one from Alexandria in space group Pmma, lies 60 meV per atom below the crystal."]}, "run_times": {"this_property": ["Our DFT code, r²SCAN single point with electric field gradients (12 atoms, 800 k-points): 17 s on 16 vCPUs (Intel Xeon).", "Our DFT code, r²SCAN single point with electric field gradients (12 atoms, 384 k-points): 27 s on 4 vCPUs (Intel Xeon).", "Our DFT code, r²SCAN single point (12 atoms, 384 k-points): 38 s on 4 vCPUs (Intel Xeon).", "Together these used 8.9 vCPU-minutes."]}}